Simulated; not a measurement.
{"formula": "C30H24CoN8O10", "space_group": "P-1", "property": "orbital make-up of the electronic states", "method": {"name": "r²SCAN+rVV10, with Löwdin's projections of the states", "program": "our DFT code", "known_error": "In our tests on 61 crystals, our DFT code and VASP agreed within 0.05 eV on a centre and 1 point on a share nine times in ten, but another choice of orbitals often changes a share by 10 to 60% of itself, and typically moves a centre by 0.1 eV, or by 0.3 for an early metal's d and 0.7 for a metal's p."}, "notes": ["Our DFT code projects the states on free atoms' orbitals, made orthogonal by Löwdin's method, and our own script averages over energy, so counts and shares are approximate.", "A shell's centre is the mean energy of the middle 80% of its filled states, over all its element's atoms, and its marks are the means around their 10% and 90% points. Its count includes its share of the bonds, so a formally empty shell has one too.", "Energies are from the valence-band top, and states are counted down to −12 eV. A shell may have gaps between its marks, so its centre is a mean and needn't be a level. Weight in a distant band can pull a mark far out, and the centre too.", "The shares of the highest filled and the lowest empty state are means over any states that are degenerate with them. Those within 0.3 eV can differ, since a flatter band nearby can outweigh that state.", "The rest of the states lies in shells that aren't named, such as most elements' outer s, or in no orbital, as between the atoms. Most metals' empty p shells aren't projected on, so their neighbours' counts and shares take in part of that weight.", "The remaining notes are on the crystal's structure and ground state.", "r²SCAN+rVV10 can choose the wrong magnetic order, or give one to a crystal that really has none."], "caution": "Some of these results are doubtful; see the notes after them.", "values": {"filled_shells": {"Co 3d": {"electrons_per_atom": 7.2, "centre_eV": -3.28, "lower_mark_eV": -6.8, "upper_mark_eV": -2.2}, "C 2p": {"electrons_per_atom": 2.4, "centre_eV": -6.36, "lower_mark_eV": -9.9, "upper_mark_eV": -2.8}, "O 2p": {"electrons_per_atom": 4.7, "centre_eV": -5.3, "lower_mark_eV": -9.4, "upper_mark_eV": -2.4}, "N 2p": {"electrons_per_atom": 3.1, "centre_eV": -5.93, "lower_mark_eV": -9.7, "upper_mark_eV": -1.7}, "H 1s": {"electrons_per_atom": 0.6, "centre_eV": -7.67, "lower_mark_eV": -10.8, "upper_mark_eV": -5.1}}, "shares_within_0.3_eV_of_the_valence_band_top_percent": {"N 2p": 56, "C 2p": 41, "the rest": 2}, "shares_within_0.3_eV_of_the_conduction_band_bottom_percent": {"N 2p": 59, "C 2p": 37, "Co 3d": 1, "the rest": 2}, "shares_of_the_highest_filled_state_percent": {"N 2p": 55, "C 2p": 42, "the rest": 2}, "shares_of_the_lowest_empty_state_percent": {"N 2p": 59, "C 2p": 38, "the rest": 2}, "other_spins_edge_below_the_valence_band_top_eV": 0.98, "other_spins_edge_above_the_conduction_band_bottom_eV": 0.01, "top_and_bottom_have_opposite_spins": false}, "structure": {"cell": {"a": 8.642, "b": 9.522, "c": 9.723, "alpha": 95.85, "beta": 114.15, "gamma": 106.35}, "sites": [["Co", "1a", 0, 0, 0], ["C", "2i", 0.0013, 0.2828, 0.1453], ["C", "2i", 0.009, 0.3891, 0.2578], ["C", "2i", 0.036, 0.3572, 0.4008], ["C", "2i", 0.0468, 0.1203, 0.3062], ["C", "2i", 0.0623, 0.2227, 0.4272], ["C", "2i", 0.1639, 0.2546, 0.9073], ["C", "2i", 0.3402, 0.8665, 0.4962], ["C", "2i", 0.337, 0.3799, 0.948], ["C", "2i", 0.3544, 0.5249, 0.0103], ["C", "2i", 0.3792, 0.7542, 0.4337], ["C", "2i", 0.4072, 0.7873, 0.7284], ["C", "2i", 0.4357, 0.6532, 0.5221], ["C", "2i", 0.4473, 0.6719, 0.6731], ["C", "2i", 0.4652, 0.2011, 0.8616], ["C", "2i", 0.4833, 0.3545, 0.9368], ["O", "2i", 0.0167, 0.2641, 0.8171], ["O", "2i", 0.1824, 0.1521, 0.9815], ["O", "2i", 0.1968, 0.9607, 0.1538], ["O", "2i", 0.3128, 0.1226, 0.7495], ["O", "2i", 0.3959, 0.8348, 0.0847], ["N", "2i", 0.0164, 0.1488, 0.1666], ["N", "2i", 0.0399, 0.4547, 0.5228], ["N", "2i", 0.3549, 0.882, 0.6406], ["N", "2i", 0.4737, 0.5441, 0.4547], ["H", "2i", 0.0053, 0.5046, 0.7637], ["H", "2i", 0.0216, 0.6966, 0.9673], ["H", "2i", 0.0559, 0.0113, 0.3195], ["H", "2i", 0.091, 0.1972, 0.5393], ["H", "2i", 0.1313, 0.8671, 0.1773], ["H", "2i", 0.2826, 0.9331, 0.1219], ["H", "2i", 0.2429, 0.545, 0.0227], ["H", "2i", 0.2999, 0.9495, 0.4363], ["H", "2i", 0.332, -0.0245, 0.6876], ["H", "2i", 0.3676, 0.7421, 0.3176], ["H", "2i", 0.414, 0.8098, 0.8427], ["H", "2i", 0.5123, 0.4048, 0.2574]], "relaxed_in": "r²SCAN+rVV10", "starting_structure": "a measured one from the Crystallography Open Database"}, "ground_state": {"method": "r²SCAN+rVV10", "program": "our DFT code", "energy_above_hull_meV_per_atom": 250, "magnetic_order": "ferromagnetic", "kind_of_order_is_decided_in_this_method": false}, "notes_on_the_results": {"notes": ["What a shell has below the lowest energy that is counted, as in the 2s bands of N, O and F, is left out, so its count can be short. That limit may run through a band here, so the marks and centres of H 1s may depend on it.", "The remaining notes are on the crystal's structure and ground state.", "Its volume ends 10% smaller than in the measured structure from which it began. The calculation leaves out thermal and zero-point expansion.", "An atom of Co has a shortest bond of 1.90 Å, against 2.07 in the starting structure. So it may have ended in a lower spin state than the real crystal's, and then the structure, moments and gap aren't the real one's.", "In r²SCAN+rVV10, a gap as narrow as this crystal's is often half the real one, or less."]}, "run_times": {"this_property": ["Our DFT code, r²SCAN+rVV10 single point with density of states (73 atoms, 4×4×4 k-mesh, 392-point k-mesh for the density of states, spin-polarised): 13 min on 16 vCPUs (AMD EPYC)."]}}